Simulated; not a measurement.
{"formula": "CuGa2Se3S", "space_group": "P1", "property": "magnetic ground state among collinear orders", "method": {"name": "r²SCAN", "program": "dft", "known_error": "On metals with no moment on V to Ni or in an f shell in our tests, it told rightly whether a magnet has a net moment or is an antiferromagnet in 4 of 7, gave moments to 7 of 18 that have no magnetic order, and made weak magnets' moments several times too large. Its competing phases and elements may have used one too. Put on one zero, their energies agreed within 0.13 meV per atom in nine of ten, but about one magnetic run in fifty ended in another state."}, "notes": ["The moments are spins alone, and a site's is that within a sphere whose radius is about 0.4 of its atom's shortest bond.", "A label such as Se1 counts that element's sites, in the structure's order."], "caution": "Some of these results are doubtful; see the notes after them.", "structure": {"cell": {"a": 5.392, "b": 5.442, "c": 6.544, "alpha": 65.7, "beta": 66.46, "gamma": 89.59}, "sites": [["Cu", "1a", 0, 0, 0], ["Ga", "1a", 0.5161, 0.4889, 0.9956], ["Ga", "1a", 0.7598, 0.2405, 0.4863], ["Se", "1a", 0.1405, 0.6268, 0.2567], ["Se", "1a", 0.3732, 0.3842, 0.7294], ["Se", "1a", 0.9122, 0.8587, 0.7307], ["S", "1a", 0.6324, 0.1139, 0.2434]], "relaxed_in": "r²SCAN", "starting_structure": "a calculated one from the Open Quantum Materials Database"}, "values": {"magnetic_order": "ferromagnetic", "kind_of_order_is_decided_in_this_method": false, "net_moment_μB_per_formula_unit": 0.42, "magnetisation_T": 0.031, "site_moments_μB": {"Cu": 0.13, "Se1": 0.05, "Se2": 0.05, "Se3": 0.04}, "spin_polarisation_at_fermi_level_percent": -27}, "ground_state": {"method": "r²SCAN", "program": "dft", "energy_above_hull_meV_per_atom": 63}, "notes_on_the_results": {"notes": ["The polarisation is averaged over about 0.1 eV, and is negative since it favours the minority spin.", "The magnetic order is undecided, since the lowest states are too close to rank with confidence. One of them has no moments, and the values are for another. DFT often gives a metal weak moments that the real one lacks, so this one's may not be real.", "This is the lowest state found from eight collinear starts. With the full k-points, and relaxed only where that promised a gain, the best other state, which has no moments, lies 1.1 meV per Cu higher."]}}